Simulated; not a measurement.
{"formula": "Ca2B2O5", "space_group": "P2_1/c", "property": "vacancy", "of": {"defect": "Ca vacancy", "site": ["Ca", "4e", 0.2136, 0.0535, 0.2893], "charge": 0}, "method": {"name": "r²SCAN supercell, relaxed in a fixed cell", "program": "dft", "known_error": "In 25 pure metals the vacancy's energy was 0.3 eV from the measured one on average and up to 1.1 eV off, and five vacancies other than O's in compounds with a gap were 0.2 to 1.1 eV too low; no alloy or metallic compound was checked, and of magnetic compounds only two oxides, whose O vacancies were 0.3 and 0.9 eV too high."}, "notes": ["It is in a supercell of 144 atoms that repeats every 9.5 Å.", "In the compound the chemical potential of Ca is at most its element's, and wherever it is lower, the vacancy costs less by as much.", "Only the neutral defect was calculated, though in a crystal with a gap a charged one may cost less.", "An element's sites are numbered in the order in which the structure lists them.", "The remaining notes are on the crystal's structure and ground state.", "The gap in r²SCAN is typically 20 to 30% too narrow, by our tests."], "values": {"formation_energy_with_its_atom_put_in_its_element_eV": 10.59, "element_as": "fcc Ca (space group Fm-3m)", "change_of_net_moment_muB": 0.0}, "structure": {"cell": {"a": 3.543, "b": 6.344, "c": 19.254, "beta": 92.43}, "sites": [["Ca", "4e", 0.2136, 0.0535, 0.2893], ["Ca", "4e", 0.2517, 0.1905, 0.562], ["B", "4e", 0.3231, 0.7496, 0.0824], ["B", "4e", 0.3368, 0.5362, 0.3436], ["O", "4e", 0.2123, 0.7369, 0.3521], ["O", "4e", 0.259, 0.6919, 0.0152], ["O", "4e", 0.2659, 0.6117, 0.1349], ["O", "4e", 0.2982, 0.0733, 0.7831], ["O", "4e", 0.4684, 0.5464, 0.5962]], "relaxed_in": "r²SCAN", "starting_structure": "a measured one from the Crystallography Open Database"}, "ground_state": {"method": "r²SCAN", "program": "dft", "energy_above_hull_meV_per_atom": 0, "magnetic_order": "none"}, "notes_on_the_results": {"notes": ["Of the sites that DFT relaxed, the cheapest is Ca1. With no atom moved, it would take 11.94 eV in a run without spin, and perhaps far less with spin.", "Relaxing moves the nearest atoms: 6 O by between 0.27 Å inwards and 0.40 Å outwards. That counts only the distance from the site, and the whole move is up to 0.87 Å. The distances that shorten by 0.4 Å or more, to under 3.6 Å, are 1 Ca–O from 3.27 to 2.57 Å, 1 O–O from 2.94 to 1.47 Å, 1 Ca–O from 4.01 to 3.28 Å, 2 B–O from 3.07 to 2.31 Å, 1 B–O from 3.88 to 3.29 Å, 1 O–O from 3.54 to 3.07 Å and 5 more, which may include new bonds. One further O atom moves by 0.8 Å.", "The crystal's gap in r²SCAN is 5.37 eV, and the vacancy leaves 2.0 electrons in it, about 0.4 eV above the valence band, and 2.0 empty states in it, about 3.7 eV above the valence band. Further filled levels lie up to about 0.1 eV above the valence band.", "A learned potential (PET-OMat) gave DFT its first guesses, and found no other low minimum by pushing the atoms around this vacancy. Eight further starting structures for DFT had a new bond between two of the vacancy's anions. One of those gave the lowest form. Also relaxed: Ca2, 0.06 eV higher (its largest move is O's 0.52 Å and its shortest new contact is Ca–O at 2.73 Å); Ca1 from its first guess, 0.25 eV higher (its largest move is O's 0.43 Å); Ca1 from a starting structure with bonded anions, 1.41 eV higher (its largest move is O's 1.56 Å, its shortest new contact is B–O at 1.46 Å and its highest filled level lies about 0.7 eV above the valence band); Ca1 from a starting structure with bonded anions, 1.49 eV higher."]}, "run_times": {"this_property": ["Choice of a supercell: 1 s on 16 vCPUs (AMD EPYC).", "The learned potential PET-OMat, relaxations of a supercell with a vacancy (143 atoms, 2 defect positions): 7.5 min on 16 vCPUs (AMD EPYC).", "r²SCAN relaxation in a fixed cell, 22 runs (4 k-points): from 54 s (143 atoms, 6 steps) to 5.9 min (143 atoms, spin-polarised, 9 steps) on 16 vCPUs (Intel Xeon), summing to 59 min.", "r²SCAN single point, 36 runs: from 21 s (36 atoms, 64 k-points) to 8.7 min (143 atoms, 16 k-points, spin-polarised) on 16 vCPUs, summing to 71 min.", "r²SCAN single point (36 atoms, 16 k-points): 23 s on 4 vCPUs (Intel Xeon).", "Together these used 37 vCPU-hours.", "Its runs, timed or not, include those on the perfect crystal, but not any shared ones behind its element's energy."]}}